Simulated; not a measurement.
{"material": "Ru on 4H-SiC(0001)", "family": "contacts to silicon carbide", "design": {"semiconductor": "4H-SiC", "face": "(0001)", "contact": "Ru"}, "name": "Ru on 4H-SiC(0001)", "semiconductor": "4H-SiC", "semiconductor_face": "(0001)", "contact": "Ru", "contact_structure": "hcp", "contact_space_group": "P6_3/mmc", "spin": "none, so any magnetic order is left out", "terminating_element": null, "segregated_element": null, "method": "Periodic cells of alternating semiconductor and contact, each with two interfaces and its own orientation of the contact, which takes the strain. The learned potential PET-MAD chose each cell's endings and arrangement. Our DFT code then relaxed all but the semiconductor's middle in r²SCAN (PAW, 480 eV). A barrier joins r²SCAN's Fermi level to the bulk's HSE06 band edges through the electrostatic potential in that middle, with spin–orbit coupling in the valence edge. It is the named face's, and the interface energy is the mean of that face's and the opposite one's. The interface energy is against the bulk semiconductor and the strained contact, whose strain energy is the learned potential's, at the chemical potentials given, and against the pure element for any added atoms. A relaxation has settled once its forces are under 0.12 eV/Å and the next step promises under 0.03 eV, or once they are under 0.35 eV/Å and two steps have gained under 0.03 eV.", "check_against_measurements": {"summary": "This method failed its comparison with measurements on such contacts. Against 8 published barriers of cleanly laid or reacted contacts on bare 6H-SiC, it was 0.39 eV off (root mean square), and 0.18 eV too high on average. Seven more, on oxygen-covered 3C-SiC, were 0.71 eV too low. Over all 15, the difference between two contacts was 0.51 eV off, which is worse than the 0.41 eV of predicting none, and had the right sign in only 12 of 23 pairs that differ by 0.2 eV or more. Most compounds, and interface energies, are unchecked. The calculated gaps are 0.11 to 0.14 eV under the measured ones in Hara's thesis (Kyoto University). So these values are this method's, and aren't known to be a real contact's.", "properties": {}}, "notes": ["on this polar face the barrier is rough, as the potential's slope in the semiconductor's middle is followed in a straight line to the face", "every interface is clean and at 0 K; the search lets the outer 3 to 4 Å of each crystal mix, which for a reactive metal can take up most or all of the contact, as that may be only 11 Å thick", "the search is short and can miss the lowest arrangement, and the barriers have no image lowering or band bending", "the k-mesh is shifted to leave out the zone's centre, so states at a band's very edge aren't sampled; a negative barrier means that the Fermi level lies in the band, and its size is rough", "VASP supplied the band edges' small steps from the k-mesh to the true extrema, and the spin–orbit shift", "the search could add or remove outer atoms, so the element that meets the contact needn't be the one that usually ends this face"], "caution": "Some of these results are doubtful; see the notes after them.", "electron_barrier_eV": 2.06, "hole_barrier_eV": 1.07, "hse06_band_gap_eV": 3.14, "interface_energy_J_per_m2": 1.24, "values_are": "means over the cells", "cells_without_a_result": 0, "barrier_standard_error_eV": 0.19, "barrier_standard_error_is": "from the 0.27 eV by which such a contact's cells usually scatter", "chemical_potentials_against_the_elements_eV": {"Si": -0.36, "C": -0.36, "Ru": 0.0}, "cells": [{"contact_face": "(0001)", "contact_strains_percent": [-1.5, -1.5], "area_angstrom2": 24.6, "formula": "C24Ru30Si29", "electron_barrier_eV": 2.15, "hole_barrier_eV": 0.99, "interface_energy_J_per_m2": 1.14, "rough_electron_barrier_at_the_opposite_face_eV": 1.18, "k_mesh": [6, 6, 1], "largest_force_eV_per_angstrom": 0.052, "relaxation_settled": true, "thickest_mixed_layer_angstrom": 0.6, "contact_atoms": 30, "contact_atoms_over_3.6_angstrom_from_the_semiconductors": 17, "structure_from_the_learned_potential": {"lattice_angstrom": [[0.0, 5.327, 0.0], [-4.614, -2.664, 0.0], [1.548, 0.002, 39.492]], "species": ["Ru", "Ru", "Ru", "Ru", "Si", "Ru", "Ru", "Ru", "Si", "Si", "Si", "C", "C", "C", "Si", "Si", "Si", "C", "C", "C", "Si", "Si", "Si", "C", "C", "C", "Si", "Si", "Si", "C", "C", "C", "Si", "Si", "Si", "C", "C", "C", "Si", "Si", "Si", "C", "C", "C", "Si", "Si", "Si", "C", "C", "C", "Si", "Si", "Si", "C", "C", "C", "Si", "Si", "Si", "Ru", "Ru", "Ru", "Si", "Ru", "Ru", "Ru", "Ru", "Ru", "Ru", "Ru", "Ru", "Ru", "Ru", "Ru", "Ru", "Ru", "Ru", "Ru", "Ru", "Ru", "Ru", "Ru", "Ru"], "cartesian_positions_angstrom": [[-3.922, -1.351, -13.786], [-1.481, -0.056, -13.784], [-3.826, 1.411, -13.782], [-1.537, 2.665, -13.606], [-3.076, -0.001, -12.005], [-0.431, 3.768, -11.367], [-1.133, 1.15, -11.363], [-3.051, 3.067, -11.369], [-3.082, 1.453, -9.743], [-1.814, -0.726, -9.742], [-4.334, -0.735, -9.74], [-1.546, -0.884, -7.873], [-3.077, 1.764, -7.874], [-4.605, -0.886, -7.872], [-1.532, 0.89, -7.245], [-3.075, 3.542, -7.244], [-0.006, 3.553, -7.244], [-1.535, 0.89, -5.353], [-3.075, -1.78, -5.353], [-4.617, 0.889, -5.352], [-4.612, -0.888, -4.722], [-1.539, 4.44, -4.722], [-3.076, 1.774, -4.722], [-4.614, -0.888, -2.836], [-1.538, 4.44, -2.836], [-3.076, 1.776, -2.836], [-3.076, 0.0, -2.205], [0.0, 0.0, -2.205], [-1.538, 2.664, -2.205], [-3.076, 0.0, -0.312], [0.0, 0.0, -0.312], [-1.538, 2.664, -0.312], [-4.614, -0.888, 0.312], [-1.538, 4.44, 0.312], [-3.076, 1.776, 0.312], [-4.614, -0.888, 2.199], [-1.538, 4.44, 2.199], [-3.076, 1.776, 2.199], [-1.538, 0.888, 2.83], [-3.076, -1.776, 2.83], [-4.614, 0.888, 2.83], [-1.539, 0.89, 4.722], [-3.073, -1.773, 4.722], [-4.613, 0.888, 4.722], [-4.613, -0.89, 5.354], [-1.534, 4.443, 5.355], [-3.078, 1.779, 5.354], [-4.612, -0.894, 7.236], [-3.082, 1.781, 7.236], [-1.532, 4.445, 7.236], [-1.537, 2.665, 7.864], [-3.075, 0.002, 7.869], [-4.614, 2.665, 7.904], [-1.539, 2.665, 9.731], [-3.077, 0.002, 9.742], [-4.615, 2.666, 9.828], [-1.563, 4.422, 10.434], [-3.047, 1.766, 10.435], [-0.005, 1.81, 10.436], [-2.085, 4.126, 12.808], [-2.52, 1.464, 12.809], [-4.611, -0.254, 12.809], [-4.609, 2.664, 12.959], [-1.533, 2.669, 14.966], [-1.543, 0.032, 15.024], [-3.808, -1.333, 15.027], [-3.856, 1.309, 15.026], [-2.311, 1.348, 17.152], [-4.612, -0.014, 17.155], [-2.282, 4.005, 17.152], [-4.608, 2.665, 17.136], [-1.53, 0.011, 19.315], [-3.832, -1.336, 19.305], [-1.532, 2.671, 19.3], [-3.839, 1.331, 19.304], [-2.291, 1.342, 21.461], [-4.606, 0.001, 21.443], [-2.306, 4.006, 21.461], [-4.606, 2.656, 21.457], [-1.529, 0.004, 23.643], [-3.873, -1.327, 23.598], [-1.506, 2.698, 23.597], [-3.82, 1.3, 23.598]]}, "structure_relaxed_in_r2scan": {"lattice_angstrom": [[0.0, 5.327, 0.0], [-4.614, -2.664, 0.0], [1.551, -0.011, 39.464]], "species": ["Ru", "Ru", "Ru", "Ru", "Si", "Ru", "Ru", "Ru", "Si", "Si", "Si", "C", "C", "C", "Si", "Si", "Si", "C", "C", "C", "Si", "Si", "Si", "C", "C", "C", "Si", "Si", "Si", "C", "C", "C", "Si", "Si", "Si", "C", "C", "C", "Si", "Si", "Si", "C", "C", "C", "Si", "Si", "Si", "C", "C", "C", "Si", "Si", "Si", "C", "C", "C", "Si", "Si", "Si", "Ru", "Ru", "Ru", "Si", "Ru", "Ru", "Ru", "Ru", "Ru", "Ru", "Ru", "Ru", "Ru", "Ru", "Ru", "Ru", "Ru", "Ru", "Ru", "Ru", "Ru", "Ru", "Ru", "Ru"], "cartesian_positions_angstrom": [[-3.898, -1.362, -13.799], [-1.494, -0.008, -13.818], [-3.854, 1.402, -13.8], [-1.538, 2.674, -13.538], [-3.077, -0.006, -12.008], [-0.437, 3.777, -11.361], [-1.115, 1.143, -11.375], [-3.06, 3.04, -11.385], [-3.05, 1.429, -9.74], [-1.844, -0.739, -9.739], [-4.331, -0.702, -9.74], [-1.546, -0.888, -7.871], [-3.073, 1.764, -7.873], [-4.606, -0.884, -7.872], [-1.533, 0.887, -7.241], [-3.076, 3.545, -7.242], [-0.003, 3.552, -7.242], [-1.535, 0.888, -5.35], [-3.076, -1.78, -5.35], [-4.616, 0.889, -5.35], [-4.613, -0.888, -4.721], [-1.538, 4.439, -4.721], [-3.076, 1.774, -4.721], [-4.614, -0.888, -2.836], [-1.538, 4.44, -2.836], [-3.076, 1.776, -2.836], [-3.076, 0.0, -2.205], [0.0, 0.0, -2.205], [-1.538, 2.664, -2.205], [-3.076, 0.0, -0.312], [0.0, 0.0, -0.312], [-1.538, 2.664, -0.312], [-4.614, -0.888, 0.312], [-1.538, 4.44, 0.312], [-3.076, 1.776, 0.312], [-4.614, -0.888, 2.199], [-1.538, 4.44, 2.199], [-3.076, 1.776, 2.199], [-1.538, 0.888, 2.83], [-3.076, -1.776, 2.83], [-4.614, 0.888, 2.83], [-1.538, 0.889, 4.721], [-3.073, -1.774, 4.721], [-4.612, 0.887, 4.721], [-4.612, -0.891, 5.352], [-1.532, 4.442, 5.352], [-3.078, 1.779, 5.352], [-4.611, -0.893, 7.236], [-3.078, 1.781, 7.236], [-1.528, 4.444, 7.236], [-1.535, 2.666, 7.862], [-3.072, 0.001, 7.858], [-4.61, 2.665, 7.903], [-1.534, 2.666, 9.74], [-3.07, 0.002, 9.734], [-4.609, 2.666, 9.833], [-1.563, 4.425, 10.431], [-3.041, 1.76, 10.431], [0.005, 1.813, 10.427], [-2.106, 4.123, 12.812], [-2.515, 1.422, 12.812], [-4.601, -0.221, 12.808], [-4.608, 2.676, 12.934], [-1.542, 2.654, 14.938], [-1.541, 0.007, 15.037], [-3.837, -1.339, 15.033], [-3.865, 1.318, 15.033], [-2.311, 1.343, 17.127], [-4.619, -0.005, 17.144], [-2.289, 3.995, 17.133], [-4.614, 2.662, 17.116], [-1.543, 0.001, 19.313], [-3.846, -1.346, 19.286], [-1.541, 2.66, 19.257], [-3.852, 1.319, 19.298], [-2.298, 1.344, 21.44], [-4.611, -0.002, 21.45], [-2.304, 4.003, 21.445], [-4.613, 2.663, 21.41], [-1.539, -0.005, 23.605], [-3.876, -1.324, 23.565], [-1.511, 2.681, 23.557], [-3.844, 1.291, 23.571]]}}, {"contact_face": "(0001)", "contact_strains_percent": [0.3, 0.3], "area_angstrom2": 57.4, "formula": "C56Ru71Si64", "electron_barrier_eV": 1.98, "hole_barrier_eV": 1.16, "interface_energy_J_per_m2": 1.34, "rough_electron_barrier_at_the_opposite_face_eV": 1.45, "k_mesh": [4, 4, 1], "largest_force_eV_per_angstrom": 0.056, "relaxation_settled": true, "thickest_mixed_layer_angstrom": 2.1, "contact_atoms": 71, "contact_atoms_over_3.6_angstrom_from_the_semiconductors": 46, "structure_from_the_learned_potential": {"lattice_angstrom": [[-1.538, 7.991, 0.0], [-6.152, -5.327, 0.0], [1.078, -1.089, 39.315]], "species": ["Ru", "Ru", "Ru", "Ru", "Ru", "Ru", "Ru", "Ru", "Ru", "Si", "Ru", "Ru", "Ru", "Ru", "Ru", "Ru", "Ru", "Ru", "Ru", "Si", "Si", "Si", "Si", "Si", "Si", "C", "C", "C", "C", "C", "C", "C", "Si", "Si", "Si", "Si", "Si", "Si", "Si", "C", "C", "C", "C", "C", "C", "C", "Si", "Si", "Si", "Si", "Si", "Si", "Si", "C", "C", "C", "C", "C", "C", "C", "Si", "Si", "Si", "Si", "Si", "Si", "Si", "C", "C", "C", "C", "C", "C", "C", "Si", "Si", "Si", "Si", "Si", "Si", "Si", "C", "C", "C", "C", "C", "C", "C", "Si", "Si", "Si", "Si", "Si", "Si", "Si", "C", "C", "C", "C", "C", "C", "C", "Si", "Si", "Si", "Si", "Si", "Si", "Si", "C", "C", "C", "C", "C", "C", "C", "Si", "Si", "Si", "Si", "Si", "Si", "Si", "C", "C", "C", "C", "C", "C", "C", "Si", "Si", "Si", "Si", "Si", "Si", "Si", "Ru", "Ru", "Ru", "Ru", "Ru", "Ru", "Ru", "Ru", "Si", "Ru", "Ru", "Ru", "Ru", "Ru", "Ru", "Ru", "Ru", "Ru", "Ru", "Ru", "Ru", "Ru", "Ru", "Ru", "Ru", "Ru", "Ru", "Ru", "Ru", "Ru", "Ru", "Ru", "Ru", "Ru", "Ru", "Ru", "Ru", "Ru", "Ru", "Ru", "Ru", "Ru", "Ru", "Ru", "Ru", "Ru", "Ru", "Ru", "Ru", "Ru", "Ru", "Ru", "Ru", "Ru"], "cartesian_positions_angstrom": [[-0.608, 0.136, -13.865], [-1.102, 2.908, -13.867], [-4.631, -3.35, -13.857], [-5.145, -0.665, -13.818], [-3.152, 1.129, -13.778], [-5.714, 1.956, -13.771], [-2.599, -1.567, -13.779], [-1.606, 5.516, -13.778], [-3.665, 3.765, -13.75], [-6.245, -3.716, -12.122], [-4.114, -1.862, -11.71], [-6.644, -0.945, -11.714], [-2.553, 2.66, -11.66], [-5.242, 3.453, -11.642], [-7.321, 1.662, -11.636], [-2.134, -0.039, -11.636], [-4.672, 0.818, -11.287], [-3.146, 5.205, -11.197], [-5.976, -3.109, -9.976], [-2.972, 1.393, -9.777], [-5.998, 2.017, -9.767], [-1.252, -1.022, -9.744], [-4.996, -0.948, -9.726], [-1.65, 3.996, -9.718], [-4.966, 4.698, -9.701], [-3.066, 1.723, -7.904], [-6.128, 1.805, -7.884], [-1.498, -0.898, -7.885], [-1.557, 4.406, -7.865], [-4.641, 4.461, -7.857], [-4.644, -0.865, -7.852], [-6.149, -3.547, -7.842], [-3.103, 3.533, -7.272], [-1.514, 6.192, -7.262], [-1.496, 0.89, -7.257], [-3.077, -1.754, -7.252], [-6.163, -1.81, -7.223], [-4.613, 0.891, -7.237], [-6.182, 3.58, -7.225], [-1.537, 0.883, -5.354], [-3.084, 3.542, -5.369], [-6.154, -1.774, -5.331], [-1.528, 6.21, -5.365], [-3.073, -1.768, -5.358], [-4.614, 0.892, -5.348], [-6.152, 3.55, -5.335], [-6.153, -3.552, -4.718], [-1.541, 4.434, -4.727], [-4.617, -0.887, -4.721], [-6.15, 1.778, -4.72], [-1.532, -0.888, -4.728], [-3.074, 1.772, -4.725], [-4.615, 4.438, -4.727], [-6.152, -3.552, -2.836], [-1.538, 4.44, -2.836], [-4.614, -0.888, -2.836], [-6.152, 1.776, -2.836], [-1.538, -0.888, -2.836], [-3.076, 1.776, -2.836], [-4.614, 4.44, -2.836], [-4.614, -2.664, -2.205], [-6.152, 0.0, -2.205], [-3.076, 0.0, -2.205], [-4.614, 2.664, -2.205], [0.0, 0.0, -2.205], [-1.538, 2.664, -2.205], [-3.076, 5.327, -2.205], [-4.614, -2.664, -0.312], [-6.152, 0.0, -0.312], [-3.076, 0.0, -0.312], [-4.614, 2.664, -0.312], [0.0, 0.0, -0.312], [-1.538, 2.664, -0.312], [-3.076, 5.327, -0.312], [-6.152, -3.552, 0.312], [-1.538, 4.44, 0.312], [-4.614, -0.888, 0.312], [-6.152, 1.776, 0.312], [-1.538, -0.888, 0.312], [-3.076, 1.776, 0.312], [-4.614, 4.44, 0.312], [-6.152, -3.552, 2.199], [-1.538, 4.44, 2.199], [-4.614, -0.888, 2.199], [-6.152, 1.776, 2.199], [-1.538, -0.888, 2.199], [-3.076, 1.776, 2.199], [-4.614, 4.44, 2.199], [-1.538, 0.888, 2.83], [-3.076, 3.552, 2.83], [-6.152, -1.776, 2.83], [-1.538, 6.215, 2.83], [-3.076, -1.776, 2.83], [-4.614, 0.888, 2.83], [-6.152, 3.552, 2.83], [-1.538, 0.885, 4.724], [-3.074, 3.554, 4.724], [-6.154, -1.771, 4.724], [-1.539, 6.218, 4.724], [-3.076, -1.776, 4.724], [-4.613, 0.889, 4.72], [-6.147, 3.554, 4.724], [-6.151, -3.55, 5.342], [-1.541, 4.446, 5.358], [-4.613, -0.886, 5.349], [-6.15, 1.777, 5.349], [-1.54, -0.892, 5.358], [-3.076, 1.776, 5.348], [-4.607, 4.442, 5.358], [-6.151, -3.55, 7.221], [-6.151, 1.776, 7.232], [-3.077, 1.778, 7.232], [-4.613, -0.885, 7.233], [-1.543, 4.45, 7.251], [-4.602, 4.441, 7.251], [-1.544, -0.895, 7.252], [-1.536, 2.667, 7.859], [-4.613, -2.665, 7.859], [-1.54, 7.993, 7.859], [-6.147, 0.002, 7.875], [-4.616, 2.662, 7.875], [-3.078, 0.007, 7.877], [-3.076, 5.33, 7.919], [-1.532, 2.669, 9.733], [-4.616, -2.67, 9.735], [-0.008, 0.006, 9.735], [-6.138, -0.003, 9.769], [-4.628, 2.655, 9.77], [-3.08, 0.018, 9.772], [-3.078, 5.329, 9.879], [-6.153, -3.549, 10.409], [-4.602, -0.908, 10.412], [-6.179, 1.778, 10.414], [-3.064, 1.802, 10.415], [-1.503, 4.414, 10.462], [-4.657, 4.423, 10.464], [-1.532, -0.843, 10.464], [-3.092, 5.327, 12.626], [-7.068, 1.78, 12.707], [-4.183, -1.669, 12.709], [-2.637, 2.554, 12.713], [-1.964, -0.036, 12.751], [-5.162, 3.66, 12.753], [-6.767, -0.962, 12.756], [-6.167, -3.55, 12.806], [-4.634, 0.887, 12.904], [-2.574, 6.783, 14.807], [-4.605, 5.048, 14.808], [-2.09, 4.156, 14.81], [-6.679, 3.245, 14.87], [-1.562, 1.486, 14.872], [-5.644, -2.066, 14.872], [-3.596, -0.307, 14.863], [-6.181, 0.593, 14.864], [-4.111, 2.38, 14.864], [-6.165, -3.551, 16.989], [-2.054, -0.006, 16.984], [-7.197, 1.77, 16.986], [-4.105, -1.776, 16.986], [-3.09, 5.329, 16.985], [-6.689, -0.892, 16.985], [-5.14, 3.565, 16.985], [-2.582, 2.673, 16.985], [-4.628, 0.889, 16.956], [-6.675, 3.254, 19.117], [-2.574, 6.807, 19.117], [-6.163, 0.59, 19.114], [-4.623, 5.034, 19.118], [-2.066, 4.145, 19.114], [-5.648, -2.068, 19.114], [-4.118, 2.369, 19.114], [-1.552, 1.484, 19.114], [-3.599, -0.29, 19.113], [-6.164, -3.549, 21.249], [-2.063, 0.006, 21.244], [-7.19, 1.772, 21.252], [-4.107, -1.77, 21.244], [-3.084, 5.327, 21.25], [-6.679, -0.89, 21.247], [-5.136, 3.552, 21.252], [-2.578, 2.667, 21.248], [-4.626, 0.888, 21.242], [-6.674, 3.252, 23.376], [-2.599, 6.813, 23.377], [-6.152, 0.57, 23.376], [-4.609, 5.044, 23.375], [-2.062, 4.138, 23.397], [-5.636, -2.054, 23.37], [-4.106, 2.352, 23.381], [-1.565, 1.489, 23.379], [-3.595, -0.282, 23.39]]}, "structure_relaxed_in_r2scan": {"lattice_angstrom": [[-1.538, 7.991, 0.0], [-6.152, -5.327, 0.0], [1.084, -1.114, 39.279]], "species": ["Ru", "Ru", "Ru", "Ru", "Ru", "Ru", "Ru", "Ru", "Ru", "Si", "Ru", "Ru", "Ru", "Ru", "Ru", "Ru", "Ru", "Ru", "Ru", "Si", "Si", "Si", "Si", "Si", "Si", "C", "C", "C", "C", "C", "C", "C", "Si", "Si", "Si", "Si", "Si", "Si", "Si", "C", "C", "C", "C", "C", "C", "C", "Si", "Si", "Si", "Si", "Si", "Si", "Si", "C", "C", "C", "C", "C", "C", "C", "Si", "Si", "Si", "Si", "Si", "Si", "Si", "C", "C", "C", "C", "C", "C", "C", "Si", "Si", "Si", "Si", "Si", "Si", "Si", "C", "C", "C", "C", "C", "C", "C", "Si", "Si", "Si", "Si", "Si", "Si", "Si", "C", "C", "C", "C", "C", "C", "C", "Si", "Si", "Si", "Si", "Si", "Si", "Si", "C", "C", "C", "C", "C", "C", "C", "Si", "Si", "Si", "Si", "Si", "Si", "Si", "C", "C", "C", "C", "C", "C", "C", "Si", "Si", "Si", "Si", "Si", "Si", "Si", "Ru", "Ru", "Ru", "Ru", "Ru", "Ru", "Ru", "Ru", "Si", "Ru", "Ru", "Ru", "Ru", "Ru", "Ru", "Ru", "Ru", "Ru", "Ru", "Ru", "Ru", "Ru", "Ru", "Ru", "Ru", "Ru", "Ru", "Ru", "Ru", "Ru", "Ru", "Ru", "Ru", "Ru", "Ru", "Ru", "Ru", "Ru", "Ru", "Ru", "Ru", "Ru", "Ru", "Ru", "Ru", "Ru", "Ru", "Ru", "Ru", "Ru", "Ru", "Ru", "Ru", "Ru"], "cartesian_positions_angstrom": [[-0.611, 0.186, -13.827], [-1.097, 2.932, -13.821], [-4.65, -3.332, -13.827], [-5.163, -0.656, -13.766], [-3.154, 1.152, -13.749], [-5.723, 1.983, -13.752], [-2.612, -1.532, -13.772], [-1.604, 5.562, -13.77], [-3.656, 3.792, -13.754], [-6.248, -3.684, -12.071], [-4.116, -1.826, -11.684], [-6.682, -0.896, -11.68], [-2.577, 2.704, -11.618], [-5.211, 3.484, -11.619], [-7.324, 1.709, -11.588], [-2.134, -0.002, -11.609], [-4.681, 0.837, -11.319], [-3.167, 5.25, -11.288], [-5.956, -3.103, -9.937], [-2.983, 1.417, -9.761], [-5.992, 2.03, -9.746], [-1.264, -1.003, -9.742], [-5.004, -0.942, -9.71], [-1.638, 3.999, -9.704], [-4.974, 4.709, -9.689], [-3.07, 1.732, -7.9], [-6.125, 1.812, -7.882], [-1.502, -0.896, -7.89], [-1.564, 4.416, -7.869], [-4.638, 4.47, -7.859], [-4.65, -0.855, -7.853], [-6.152, -3.546, -7.814], [-3.103, 3.543, -7.264], [-1.518, 6.204, -7.261], [-1.501, 0.895, -7.25], [-3.082, -1.747, -7.251], [-6.169, -1.808, -7.223], [-4.613, 0.899, -7.23], [-6.182, 3.587, -7.22], [-1.541, 0.882, -5.35], [-3.085, 3.543, -5.365], [-6.155, -1.768, -5.331], [-1.529, 6.213, -5.363], [-3.076, -1.765, -5.358], [-4.614, 0.894, -5.344], [-6.149, 3.551, -5.331], [-6.154, -3.55, -4.721], [-1.54, 4.437, -4.726], [-4.619, -0.883, -4.72], [-6.149, 1.78, -4.718], [-1.534, -0.886, -4.726], [-3.074, 1.772, -4.722], [-4.616, 4.441, -4.725], [-6.152, -3.552, -2.836], [-1.538, 4.44, -2.836], [-4.614, -0.888, -2.836], [-6.152, 1.776, -2.836], [-1.538, -0.888, -2.836], [-3.076, 1.776, -2.836], [-4.614, 4.44, -2.836], [-4.614, -2.664, -2.205], [-6.152, 0.0, -2.205], [-3.076, 0.0, -2.205], [-4.614, 2.664, -2.205], [0.0, 0.0, -2.205], [-1.538, 2.664, -2.205], [-3.076, 5.327, -2.205], [-4.614, -2.664, -0.312], [-6.152, 0.0, -0.312], [-3.076, 0.0, -0.312], [-4.614, 2.664, -0.312], [0.0, 0.0, -0.312], [-1.538, 2.664, -0.312], [-3.076, 5.327, -0.312], [-6.152, -3.552, 0.312], [-1.538, 4.44, 0.312], [-4.614, -0.888, 0.312], [-6.152, 1.776, 0.312], [-1.538, -0.888, 0.312], [-3.076, 1.776, 0.312], [-4.614, 4.44, 0.312], [-6.152, -3.552, 2.199], [-1.538, 4.44, 2.199], [-4.614, -0.888, 2.199], [-6.152, 1.776, 2.199], [-1.538, -0.888, 2.199], [-3.076, 1.776, 2.199], [-4.614, 4.44, 2.199], [-1.538, 0.888, 2.83], [-3.076, 3.552, 2.83], [-6.152, -1.776, 2.83], [-1.538, 6.215, 2.83], [-3.076, -1.776, 2.83], [-4.614, 0.888, 2.83], [-6.152, 3.552, 2.83], [-1.54, 0.882, 4.722], [-3.074, 3.55, 4.723], [-6.155, -1.774, 4.723], [-1.54, 6.216, 4.723], [-3.077, -1.779, 4.723], [-4.614, 0.887, 4.718], [-6.147, 3.551, 4.722], [-6.152, -3.553, 5.339], [-1.541, 4.444, 5.355], [-4.614, -0.887, 5.348], [-6.151, 1.774, 5.348], [-1.542, -0.895, 5.356], [-3.078, 1.773, 5.348], [-4.607, 4.438, 5.355], [-6.152, -3.554, 7.212], [-6.152, 1.77, 7.232], [-3.079, 1.776, 7.231], [-4.612, -0.888, 7.231], [-1.542, 4.447, 7.25], [-4.603, 4.436, 7.249], [-1.546, -0.898, 7.25], [-1.536, 2.663, 7.85], [-4.614, -2.669, 7.849], [-1.542, 7.989, 7.85], [-6.146, -0.005, 7.878], [-4.619, 2.657, 7.877], [-3.079, 0.005, 7.878], [-3.076, 5.325, 7.914], [-1.526, 2.666, 9.721], [-4.616, -2.679, 9.72], [-0.012, 0.004, 9.723], [-6.134, -0.005, 9.778], [-4.626, 2.648, 9.777], [-3.086, 0.018, 9.778], [-3.078, 5.327, 9.881], [-6.151, -3.555, 10.39], [-4.599, -0.928, 10.412], [-6.191, 1.777, 10.407], [-3.054, 1.81, 10.412], [-1.501, 4.405, 10.454], [-4.662, 4.42, 10.457], [-1.534, -0.839, 10.46], [-3.063, 5.317, 12.679], [-7.034, 1.778, 12.722], [-4.183, -1.632, 12.737], [-2.655, 2.553, 12.737], [-1.947, -0.042, 12.752], [-5.138, 3.701, 12.769], [-6.772, -0.979, 12.756], [-6.147, -3.552, 12.803], [-4.634, 0.905, 12.932], [-2.554, 6.814, 14.84], [-4.618, 5.062, 14.848], [-2.061, 4.154, 14.846], [-6.663, 3.247, 14.875], [-1.557, 1.498, 14.88], [-5.63, -2.038, 14.897], [-3.583, -0.29, 14.914], [-6.172, 0.604, 14.904], [-4.099, 2.399, 14.901], [-6.154, -3.549, 16.975], [-2.036, 0.008, 16.979], [-7.19, 1.774, 16.986], [-4.1, -1.773, 16.984], [-3.083, 5.334, 16.967], [-6.681, -0.902, 16.989], [-5.142, 3.567, 16.988], [-2.573, 2.673, 16.979], [-4.625, 0.895, 16.97], [-6.662, 3.277, 19.126], [-2.569, 6.83, 19.125], [-6.154, 0.615, 19.118], [-4.61, 5.055, 19.124], [-2.051, 4.169, 19.13], [-5.638, -2.046, 19.106], [-4.091, 2.387, 19.121], [-1.539, 1.502, 19.112], [-3.585, -0.269, 19.14], [-6.162, -3.551, 21.262], [-2.058, 0.001, 21.263], [-7.185, 1.777, 21.265], [-4.108, -1.773, 21.267], [-3.081, 5.322, 21.262], [-6.674, -0.89, 21.257], [-5.132, 3.554, 21.27], [-2.568, 2.669, 21.26], [-4.623, 0.888, 21.242], [-6.667, 3.273, 23.388], [-2.589, 6.831, 23.376], [-6.137, 0.593, 23.379], [-4.605, 5.062, 23.376], [-2.049, 4.16, 23.414], [-5.631, -2.034, 23.369], [-4.092, 2.36, 23.374], [-1.557, 1.497, 23.378], [-3.589, -0.271, 23.436]]}}], "notes_on_the_results": {"notes": ["the chemical potentials given are in the middle of the range that the two crystals allow; the search could add or remove atoms at those, as if from a reservoir, and the interface energy includes what that gained; had the two crystals been their only source, with pure elements left over, the same cells would give about 1.7 J/m², or less if those elements reacted in turn", "in 1 of its 2 cells the two crystals have mixed, so the interface isn't abrupt: the barrier there is that of the mixed layer found, and not of the contact's own crystal and face, and the interface energy includes the heat of that reaction, as far as this thin cell and short search let it go"]}, "run_times": ["structure search with the learned potential PET-MAD, 2 runs (83 to 191 atoms): 465 to 592 s each on 16 vCPUs (AMD EPYC, Intel Xeon).", "r²SCAN relaxation in our DFT code, 2 runs (83 to 191 atoms): 106 to 371 s each on 16 vCPUs (AMD EPYC, Intel Xeon).", "r²SCAN single point in our DFT code (83 atoms): 217 s on 16 vCPUs (AMD EPYC).", "r²SCAN single point in our DFT code (191 atoms): 229 s on 16 vCPUs (AMD EPYC)."]}